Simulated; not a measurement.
{"formula": "MoFe2Rh5", "space_group": "I4/mmm", "property": "Bader charges", "method": {"name": "r²SCAN, with Bader's analysis of the density", "program": "our DFT code", "known_error": "In our tests on over 100 crystals, our DFT code's and VASP's mean charges of an element differed by 0.01 e in the median, and by about 0.3 e at most, in perchlorates, where our DFT code's match a calculation with all the electrons."}, "notes": ["Sites are numbered by element in the order of the structure's list, and are given only where an element's atoms differ by 0.05 e or more.", "A Bader charge is not an oxidation state: in a salt it's usually smaller, and in an alloy it also counts how the atoms share the space.", "Our own script averages the atoms' charges, and gives any maximum of the density on a bond between two like atoms of a non-metal or metalloid to those atoms.", "Electrons between the atoms, as in an electride, count as an atom's unless the density has a maximum there.", "The remaining notes are on the crystal's structure and ground state.", "r²SCAN puts the magnetic metals Cr, Fe and Co too low in energy beside many of their compounds, so one that has been made can seem unstable, most of all where that element is among its competing phases.", "r²SCAN can give a metal moments that are too large, or that the real one lacks, and can choose the wrong order."], "caution": "The crystal's structure or ground state is in some doubt; see the notes after the results.", "values": {"mean_charges_e": {"Mo": 1.04, "Fe": 0.6, "Rh": -0.45}, "charges_of_unlike_sites_e": {"Rh1": -0.3, "Rh2": -0.48}, "mean_basin_volumes_Å3": {"Mo": 12.6, "Fe": 10.4, "Rh": 15.1}}, "structure": {"cell": {"a": 3.87, "c": 14.517}, "sites": [["Mo", "2a", 0, 0, 0], ["Fe", "4e", 0, 0, 0.2523], ["Rh", "2b", 0, 0, 0.5], ["Rh", "8g", 0, 0.5, 0.129]], "relaxed_in": "r²SCAN", "starting_structure": "a calculated one from the Alexandria database"}, "ground_state": {"method": "r²SCAN", "program": "our DFT code", "energy_above_hull_meV_per_atom": 77, "magnetic_order": "antiferromagnetic"}, "notes_on_the_results": {"notes": ["The remaining notes are on the crystal's structure and ground state.", "Against the structure on which the magnetic orders were first compared, the lowest one's relaxation strains the crystal by up to 1.2%."]}, "run_times": {"this_property": ["Our DFT code, r²SCAN single point with Bader charges (8 atoms, 784 k-points, spin-polarised): 1.8 min on 4 vCPUs (AMD EPYC)."]}}